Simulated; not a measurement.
{"formula": "SmScO3", "space_group": "Pnma", "property": "refractive index and optical absorption", "method": {"name": "r²SCAN by independent particles, moved to HSE06's gap, without excitons, local fields, phonons or spin–orbit coupling", "program": "our DFT code"}, "notes": ["The 4f electrons of Sm are held in the core, so every transition from or to them is missing, and the real crystal can absorb light below these onsets.", "The onsets share the error of HSE06's gap. In our tests on 19 crystals other than halides to which it gave over 6 eV, HSE06 missed the measured gap, mostly an edge of absorption, by 0.65 eV on average, and was usually too narrow.", "The remaining notes are on the crystal's structure and ground state.", "Sm is calculated as trivalent, with its 4f electrons held in the core, so their moment and levels are left out. Its PAW file is pslibrary's, regenerated with an added f projector that was set by agreement with VASP.", "Sm's empty 4f level may really lie below the conduction band, and narrow the gap.", "The gap in r²SCAN is usually too narrow, unless a real 4f level lies inside it."], "caution": "The crystal's structure or ground state is in some doubt; see the notes after the results.", "values": {"refractive_index_at_long_wavelengths": 2.02, "electronic_permittivity": 4.08, "refractive_index_at_589_nm": 2.05, "refractive_index_at_589_nm_by_polarisation": {"along a": 2.06, "along b": 2.02, "along c": 2.07}, "birefringence_at_long_wavelengths": 0.05, "birefringence_at_589_nm": 0.053, "abbe_number": 44, "onset_of_direct_absorption_at_1_per_μm_eV": 6.32, "onset_above_band_gap_eV": 0.09, "onset_of_direct_absorption_at_10_per_μm_eV": 6.62, "direct_absorption_at_589_nm_per_μm": 0, "efficiency_of_an_ideal_solar_cell_0.5_μm_thick_by_direct_absorption_percent": 0.0}, "measured": ["The measured optical gap is 5.55 eV, from extrapolating the direct absorption edge, at an unstated temperature, by spectroscopic ellipsometry, on a film, taken here to be of the form with space group Pnma (Christen et al., Applied Physics Letters, 2006). The calculation holds the 4f electrons of Sm in the core, and so leaves out their levels, which may set a measured gap.", "A measured optical gap includes the effect of vibrations, which usually narrow it, by as much as 1 eV in the widest gaps. The exciton's binding lowers it too, and only some calculations include that. It can lie above a calculated one where the gap is indirect or forbidden, or where it is read from a Tauc plot, which depends on the kind of transition that is assumed.", "Measured on SmScO3 (Pnma): refractive index 2.07 (film, ellipsometry at 400 nm)."], "structure": {"cell": {"a": 5.774, "b": 7.966, "c": 5.513}, "sites": [["Sm", "4c", 0.0603, 0.25, 0.4825], ["Sc", "4a", 0, 0, 0], ["O", "4c", 0.4542, 0.25, 0.6167], ["O", "8d", 0.1971, 0.5612, 0.6952]], "relaxed_in": "r²SCAN", "starting_structure": "a measured one from the Crystallography Open Database"}, "ground_state": {"method": "r²SCAN", "program": "our DFT code", "energy_above_hull_meV_per_atom": 0, "magnetic_order_without_4f_moments": "none"}, "notes_on_the_results": {"notes": ["Every transition is moved up by 1.24 eV, which makes the least direct gap 6.23 eV, as in HSE06. That is also its band gap.", "The transition across r²SCAN's least direct gap, at Γ, is weak: its Kane energy 2|p|²/m is 0.27 eV, as a mean over polarisations (0.80 along a, 0.00 along b and 0.00 along c). The first transition at that point whose mean Kane energy is 1 eV or more lies 0.68 eV higher.", "Some polarisation reaches 1 per μm at 6.26 eV, and at 6.36 eV all of them do, a spread of 0.10 eV. By axis, it is first reached at 6.26 eV along a, 6.34 eV along b and 6.36 eV along c.", "Up to 13 eV, the mean ε₂, smoothed, has a peak of 7.3 at 9.7 eV.", "The remaining notes are on the crystal's structure and ground state.", "Learned potentials relaxed some other structures of this formula and put them higher, and DFT didn't calculate them, so one may still be lower."], "on_the_method": {"known_error": "We have no test with 4f electrons held in the core, and in our tests on 54 other crystals with direct gaps over 1.2 eV, it missed the refractive index measured below the gap by 3% on average."}}, "run_times": {"this_property": ["Our DFT code, HSE06 single point with band energies (20 atoms, 24 k-points, bands at 4 k-points): 85 s on 16 vCPUs (AMD EPYC).", "Our DFT code, r²SCAN single point with independent-particle optics, 2 runs (20 atoms, 72 k-points): 20 s (1 k-point for the optics, 77 empty bands) and 4.7 min (97 empty bands) on 4 vCPUs (AMD EPYC).", "Together these used 43 vCPU-minutes."]}}